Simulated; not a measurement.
{"formula": "ZrNiPdGa", "space_group": "F-43m", "property": "plasma frequency and Fermi velocity", "method": {"name": "r²SCAN", "program": "The DFT code and BoltzTraP2 26.3.1", "known_error": "In our tests on 28 metals, its plasma frequencies missed the measured ones by 13% in the median and were mostly too high, most of all in the magnets Fe and FeSn, at 1.7 and 2.6 times the measured."}, "notes": ["BoltzTraP2 interpolated the bands from 120 irreducible k-points. The sums over the Fermi surface are at 300 K, without spin–orbit coupling. The plasma frequency is Drude's, unscreened. All electrons are taken to have one mean free path λ, which isn't calculated. Correlations that make electrons heavier are left out."], "structure": {"cell": {"a": 6.255}, "sites": [["Zr", "4a", 0, 0, 0], ["Ni", "4c", 0.25, 0.25, 0.25], ["Pd", "4d", 0.75, 0.75, 0.75], ["Ga", "4b", 0.5, 0.5, 0.5]], "relaxed_in": "r²SCAN", "starting_structure": "a calculated one from the Open Quantum Materials Database"}, "values": {"plasma_frequency_eV": 4.32, "rms_fermi_velocity_1e5_m_per_s": 3.87, "resistivity_times_mean_free_path_1e-16_ohm_m2": 10.8}, "ground_state": {"method": "r²SCAN", "program": "dft", "energy_above_hull_meV_per_atom": 100, "magnetic_order": "none"}, "notes_on_the_results": {"notes": ["On their own k-mesh, these sums have 0.73 states per eV and atom at the Fermi level."]}, "run_times": {"this_property": ["r²SCAN single point with band energies, 3 runs (4 atoms, 9×9×9 k-mesh): from 6 s (bands at 56 k-points) to 14 s (bands at 320 k-points) on 4 vCPUs (AMD EPYC), summing to 30 s.", "BoltzTraP2, band interpolation and Boltzmann transport, 2 runs (4 atoms, 4 bands): 7 s (56 irreducible k-points) and 7 s (120 irreducible k-points) on 4 vCPUs (AMD EPYC).", "Together these used 2.9 vCPU-minutes."]}}